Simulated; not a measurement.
{"formula": "C6H7Br4NTi", "space_group": "P2_1/c", "property": "orbital make-up of the electronic states", "method": {"name": "r²SCAN+rVV10, with Löwdin's projections of the states", "program": "our DFT code", "known_error": "In our tests on 61 crystals, our DFT code and VASP agreed within 0.05 eV on a centre and 1 point on a share nine times in ten, but another choice of orbitals often changes a share by 10 to 60% of itself, and typically moves a centre by 0.1 eV, or by 0.3 for an early metal's d and 0.7 for a metal's p."}, "notes": ["Our DFT code projects the states on free atoms' orbitals, made orthogonal by Löwdin's method, and our own script averages over energy, so counts and shares are approximate.", "A shell's centre is the mean energy of the middle 80% of its filled states, over all its element's atoms, and its marks are the means around their 10% and 90% points. Its count includes its share of the bonds, so a formally empty shell has one too.", "What a shell has below the lowest energy that is counted, as in the 2s bands of N, O and F, is left out, so its count can be short.", "Energies are from the valence-band top, and states are counted down to −12 eV. A shell may have gaps between its marks, so its centre is a mean and needn't be a level. Weight in a distant band can pull a mark far out, and the centre too.", "The shares of the highest filled and the lowest empty state are means over any states that are degenerate with them. Those within 0.3 eV can differ, since a flatter band nearby can outweigh that state.", "The rest of the states lies in shells that aren't named, such as most elements' outer s, or in no orbital, as between the atoms. Most metals' empty p shells aren't projected on, so their neighbours' counts and shares take in part of that weight.", "These states are calculated without spin–orbit coupling, which would split Br 4p.", "The remaining notes are on the crystal's structure and ground state.", "In a crystal of molecules, the gap in r²SCAN+rVV10 was typically 35 to 45% narrower than by G₀W₀ in our tests."], "structure": {"cell": {"a": 6.673, "b": 9.823, "c": 18.361, "beta": 109.35}, "sites": [["N", "4e", 0.2306, 0.1844, 0.3164], ["H", "4e", 0.0113, 0.1996, 0.1244], ["H", "4e", 0.0763, 0.6041, 0.7456], ["H", "4e", 0.1717, 0.7502, 0.2109], ["H", "4e", 0.2322, 0.7255, 0.8113], ["H", "4e", 0.3453, 0.0782, 0.1328], ["H", "4e", 0.3938, 0.5259, 0.2361], ["H", "4e", 0.479, 0.5993, 0.1205], ["Ti", "4e", 0.1722, 0.2327, 0.4222], ["C", "4e", 0.088, 0.2134, 0.2468], ["C", "4e", 0.109, 0.713, 0.7554], ["C", "4e", 0.1281, 0.1763, 0.1798], ["C", "4e", 0.3144, 0.1087, 0.1848], ["C", "4e", 0.4125, 0.1196, 0.3218], ["C", "4e", 0.4592, 0.0794, 0.2571], ["Br", "4e", 0.005, 0.0084, 0.3973], ["Br", "4e", 0.1124, 0.6724, 0.5441], ["Br", "4e", 0.3051, 0.0463, 0.8988], ["Br", "4e", 0.4489, 0.1788, 0.5362]], "relaxed_in": "r²SCAN+rVV10", "starting_structure": "a measured one from the Crystallography Open Database"}, "values": {"filled_shells": {"N 2p": {"electrons_per_atom": 3.6, "centre_eV": -4.76, "lower_mark_eV": -9.9, "upper_mark_eV": -1.5}, "H 1s": {"electrons_per_atom": 0.7, "centre_eV": -5.06, "lower_mark_eV": -9.0, "upper_mark_eV": -2.8}, "Ti 3d": {"electrons_per_atom": 2.3, "centre_eV": -2.12, "lower_mark_eV": -3.2, "upper_mark_eV": -1.0}, "C 2p": {"electrons_per_atom": 2.8, "centre_eV": -4.49, "lower_mark_eV": -8.8, "upper_mark_eV": -1.1}, "Br 4p": {"electrons_per_atom": 5.3, "centre_eV": -1.46, "lower_mark_eV": -2.7, "upper_mark_eV": -0.3}}, "shares_within_0.3_eV_of_the_valence_band_top_percent": {"Br 4p": 92, "C 2p": 5, "N 2p": 1, "Ti 3d": 1, "the rest": 1}, "shares_within_0.3_eV_of_the_conduction_band_bottom_percent": {"Ti 3d": 76, "Br 4p": 19, "C 2p": 3, "the rest": 2}, "shares_of_the_highest_filled_state_percent": {"Br 4p": 96, "C 2p": 2, "N 2p": 1, "the rest": 1}, "shares_of_the_lowest_empty_state_percent": {"Ti 3d": 80, "Br 4p": 16, "C 2p": 1, "the rest": 2}}, "ground_state": {"method": "r²SCAN+rVV10", "program": "our DFT code", "energy_above_hull_meV_per_atom": 131, "magnetic_order": "none"}, "run_times": {"this_property": ["Our DFT code, r²SCAN+rVV10 single point with density of states (76 atoms, 36 k-points, 216-point k-mesh for the density of states): 8.4 min on 16 vCPUs (Intel Xeon)."]}}